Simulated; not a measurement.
{"formula": "HfZr3", "space_group": "Imm2", "property": "electric field gradients and quadrupole couplings", "method": {"name": "r²SCAN", "program": "dft", "known_error": "In our tests on 74 crystals, 83 quadrupole couplings of various elements lay typically 10% from the measured ones, and within 25% four times in five, though small ones can be far off."}, "notes": ["The gradients are for atoms at rest. Vzz is the tensor's principal value of largest size. A coupling is the size of eQVzz/h, for the isotope's tabulated quadrupole moment Q (Stone, IAEA, INDC(NDS)-0833, 2021). A site's number counts its element's sites in the structure's order.", "Spin–orbit coupling is left out, which can move the gradients at and beside Hf. In our tests it moved some heavy elements' by next to nothing, and Bi's in Bi₂Se₃ by over half."], "caution": "Some of these results are doubtful; see the notes after them.", "structure": {"cell": {"a": 3.233, "b": 10.249, "c": 5.605}, "sites": [["Hf", "2a", 0, 0, 0], ["Zr", "2b", 0, 0.5, 0.0023], ["Zr", "4d", 0, 0.2513, 0.6684]], "relaxed_in": "r²SCAN", "starting_structure": "a calculated one from the Alexandria database"}, "values": {"sites": {"Hf": {"Vzz_1e21_V_per_m2": 10.3, "asymmetry": 0.06, "Vzz_axis": "along b", "isotope": "177Hf", "quadrupole_coupling_size_MHz": 838, "highest_NQR_line_MHz": 179}, "Zr1": {"Vzz_1e21_V_per_m2": 5.24, "asymmetry": 0.05, "isotope": "91Zr", "quadrupole_coupling_size_MHz": 22.3, "highest_NQR_line_MHz": 6.68}, "Zr2": {"Vzz_1e21_V_per_m2": 4.23, "asymmetry": 0.0, "isotope": "91Zr", "quadrupole_coupling_size_MHz": 18.0, "highest_NQR_line_MHz": 5.39}}}, "ground_state": {"method": "r²SCAN", "program": "dft", "energy_above_hull_meV_per_atom": 35, "magnetic_order": "none"}, "notes_on_the_results": {"notes": ["At Zr1 and Zr2, a coarser mesh of k-points may change the gradient by up to a quarter, or by 0.04 × 10²¹ V/m² where it is small."]}, "run_times": {"this_property": ["r²SCAN single point with electric field gradients, 2 runs (4 atoms): 35 s (4,320 k-points) and 62 s (12,288 k-points) on 16 vCPUs (Intel Xeon)."]}}